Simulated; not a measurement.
{"formula": "CoMnV4O12", "space_group": "P1", "property": "surface energy and band edges", "of": {"face": "(0 1 0)", "terminations": ["O (out of VO), with V (out of VO) at 1.49 Å and O at 1.61 Å beneath it as cut", "O (out of VO), with V (out of VO) at 1.47 Å and 2 O at 1.63 Å beneath it as cut"]}, "method": {"name": "r²SCAN+U (U = 2.3 eV on Co, 1.7 eV on Mn and 1 eV on V) on a slab, with HSE06 for the band edges that are marked so", "program": "dft", "known_error": "Magnets with a gap are untested, and on ten faces of other crystals ionisation energies were on average 0.8 eV too low in r²SCAN and 0.4 eV off in HSE06, and up to 1.7 and 1.1 too low. No slab in those tests had a U."}, "notes": ["The slab was started in the crystal's magnetic order, and no other was tried at the face.", "The band edges are the crystal's own, and leave out the face's states in the gap, which either side may hold.", "The moments are sizes, for each element's outermost atoms, however deep those lie. Each is within a sphere whose radius is about 0.4 of its atom's shortest bond, so a change in that bond at the face changes the value by that alone.", "The cut isn't flat, but goes round some atoms.", "The cut breaks 2.6 Co–O (2.04 Å) and 2.6 Mn–O (2.08 Å) bonds per nm², for the two new faces together.", "The slab's two sides differ, so its energy and stress are their means, and any pair of numbers is in the order of the terminations.", "In the slab's middle, the orbitals that have a U started from the crystal's own filling. Near its faces they went on from a thinner slab's, which had started from that too. The free atoms were slightly shaken. The outer ions' other fillings weren't searched, and one may lie lower.", "The slab is bare and stoichiometric. A learned potential (PET-OMat) chose its cut and starting positions, from which r²SCAN+U relaxed it, with its middle held. A reconstruction may have been missed.", "The remaining notes are on the crystal's structure and ground state.", "In our tests on oxides, the gap in r²SCAN with a U missed measured ones by 0.5 eV on average, and was about as often too wide as too narrow.", "r²SCAN+U can choose the wrong magnetic order, or give one to a crystal that really has none.", "With a U, an order of the d orbitals can distort a crystal far more than it really does."], "caution": "Some of these results are doubtful; see the notes after them.", "values": {"mean_surface_energy_J_per_m2": 0.38, "ionisation_energy_eV": [7.69, 7.66], "electron_affinity_eV": [5.82, 5.8], "ionisation_energy_hse06_eV": [8.26, 8.24], "electron_affinity_hse06_eV": [5.49, 5.48], "filled_surface_states_above_valence_top_eV": 0.14, "mean_tensile_surface_stress_averaged_over_directions_N_per_m": 0.5, "outer_atoms_move_out_from_slab_middle_A": [{"O": -0.1}, {"O": -0.03}], "moment_within_spheres_of_topmost_atoms_μB": [{"Mn": 4.07, "Co": 2.6}, {"Mn": 4.1, "Co": 2.55}], "their_moment_within_spheres_in_the_crystal_μB": [{"Mn": 4.1, "Co": 2.6}, {"Mn": 4.1, "Co": 2.6}]}, "structure": {"cell": {"a": 5.811, "b": 6.754, "c": 6.766, "alpha": 83.77, "beta": 74.69, "gamma": 74.46}, "sites": [["Co", "1a", 0, 0, 0], ["Mn", "1a", 0.4983, 0.1739, 0.826], ["V", "1a", 0.0076, 0.8804, 0.5231], ["V", "1a", 0.4955, 0.2932, 0.299], ["V", "1a", 0.504, 0.7016, 0.7037], ["V", "1a", 0.99, 0.4761, 0.1225], ["O", "1a", 0.0271, 0.9981, 0.2952], ["O", "1a", 0.1014, 0.286, 0.954], ["O", "1a", 0.2002, 0.4391, 0.2785], ["O", "1a", 0.3021, 0.731, 0.5419], ["O", "1a", 0.381, 0.892, 0.8718], ["O", "1a", 0.474, 0.1716, 0.5248], ["O", "1a", 0.5255, 0.475, 0.8242], ["O", "1a", 0.6161, 0.1259, 0.1079], ["O", "1a", 0.6972, 0.4545, 0.271], ["O", "1a", 0.7994, 0.7225, 0.5608], ["O", "1a", 0.8984, 0.0475, 0.7138], ["O", "1a", 0.9659, 0.7053, 0.0066]], "relaxed_in": "r²SCAN+U (U = 2.3 eV on Co, 1.7 eV on Mn and 1 eV on V)", "starting_structure": "a calculated one from the Materials Project", "slab": {"atoms": 54, "thickness_A": 19.6, "surface_cell": {"a": 5.81, "b": 6.75, "gamma": 74.5}}}, "ground_state": {"method": "r²SCAN+U", "program": "dft", "energy_above_hull_meV_per_atom": 0, "magnetic_order": "ferromagnetic"}, "notes_on_the_results": {"notes": ["In HSE06 the crystal and the slab may have their open shells in different states, so its band edges are less sure.", "The remaining notes are on the crystal's structure and ground state.", "The crystal's structure is within 0.1 Å of space group C2.", "The crystal's relaxation began in space group C2 with 18 atoms in the primitive cell, and didn't keep that symmetry."]}, "run_times": {"this_property": ["The learned potential PET-OMat, first guess at the structure, which DFT may not use (18 atoms): 11 s on 4 vCPUs (AMD EPYC).", "The learned potential PET-OMat, screening and relaxations of candidate slabs, 3 runs (at most 96 atoms): from 73 s (1 face) to 5.9 min (13 faces) on 16 vCPUs, summing to 8.5 min.", "r²SCAN+U single point, 15 runs (spin-polarised): from 24 s (18 atoms, 48 k-points) to 15 min (90 atoms, 12 k-points, cell with vacuum) on 16 vCPUs, summing to 37 min.", "r²SCAN+U relaxation in a fixed cell, 9 runs (spin-polarised): from 35 s (18 atoms, 72 k-points, 5 steps) to 6.5 min (90 atoms, 6 k-points, cell with vacuum, 10 steps) on 16 vCPUs, summing to 23 min.", "r²SCAN+U single point with band energies, 4 runs (spin-polarised): from 9 s (18 atoms, 36 k-points, bands at 1 k-point) to 10 min (90 atoms, 12 k-points, bands at 22 k-points, cell with vacuum) on 16 vCPUs, summing to 20 min.", "HSE06 single point with band energies (18 atoms, 36 k-points, bands at 5 k-points, spin-polarised): 3.2 min on 16 vCPUs (Intel Xeon).", "HSE06 single point, 3 runs (6 k-points, spin-polarised, cell with vacuum): from 42 min (36 atoms) to 2.9 h (54 atoms) on 16 vCPUs (Intel Xeon), summing to 5.5 h.", "Together these used 112 vCPU-hours.", "These runs were for 3 cuts of its faces together."]}}